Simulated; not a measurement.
{"formula": "Ca5Rh2Sn", "space_group": "I4/mcm", "property": "optical response and colour of a metal", "method": {"name": "r²SCAN", "program": "dft", "known_error": "In our tests on 21 metals, its reflectance near 633 nm missed the measured one by 4 percentage points in the median, but by 19 to 28 in copper, TiN and AuAl₂, and in an earlier test by 38 in VN."}, "notes": ["The spectrum is that of independent particles, without local fields or spin–orbit coupling. The free electrons' damping isn't calculated, but taken as 0.1 eV. The transitions between bands are smeared by 0.1 eV, and their lifetimes, which would smooth peaks and dips, are left out.", "A reflectance is a flat surface's at normal incidence, and the colour is that of its mirror reflection in daylight. They and ε are means over polarisations. The film is free-standing and has that mean ε, and the sunlight is AM1.5G. The sphere is far smaller than the wavelength, and a value for a range is a mean over photon energy. The dip is the lowest clear local minimum from 390 to 750 nm, and its place is only rough.", "The lowest plasmon is taken as the first energy at which ε₁ rises through zero with an ε₂ under 2, or under 5 if that zero is sharp. The strongest peak of energy loss can lie far higher. Over 8 eV ε₁ often grazes zero, so the plasmon can be many eV wide, and another zero could have counted. Its energy hasn't been tested against measurement."], "values": {"unscreened_plasma_energy_of_free_electrons_eV": 1.58, "least_unscreened_plasma_energy_over_polarisations_eV": 1.02, "polarisation_of_plasmon_and_onset": "across c", "lowest_plasmon_eV": 10.22, "interband_onset_eV": null, "reflectance_percent": {"450 nm": 50, "550 nm": 51, "633 nm": 50, "650 nm": 51}, "permittivity_at_633_nm": {"ε1": 0.46, "ε2": 16}, "dip_in_reflectance": {"wavelength_nm": 510, "reflectance_percent": 48}, "interband_ε2": {"0.5 eV": 20, "0.75 eV": 19, "1 eV": 29, "1.25 eV": 27, "1.5 eV": 20, "2 eV": 16, "3 eV": 9.6, "5 eV": 4.2}, "colour_CIELAB": {"L*": 76, "a*": 1, "b*": 1, "C*": 1}, "sunlight_absorbed_by_an_opaque_piece_percent": 48, "daylight_through_a_10_nm_film_percent": 29, "width_of_hyperbolic_range_eV": 0.0, "absorption_of_a_small_sphere_in_water_um2_per_um3": {"400 to 700 nm": 20, "700 to 1350 nm": 5.7}, "mean_interband_ε2_from_800_to_2500_nm": 23}, "structure": {"cell": {"a": 7.705, "c": 14.638}, "sites": [["Ca", "4c", 0, 0, 0], ["Ca", "16l", 0.1749, 0.6749, 0.1307], ["Rh", "8h", 0.3797, 0.8797, 0], ["Sn", "4a", 0, 0, 0.25]], "relaxed_in": "r²SCAN", "starting_structure": "a guess, made by putting other elements into another crystal's structure, and relaxing or resizing it with learned potentials"}, "ground_state": {"method": "r²SCAN", "program": "dft", "energy_above_hull_meV_per_atom": 0, "magnetic_order": "none"}, "notes_on_the_results": {"notes": ["The free electrons' plasma energy is 1.58 eV (1.8 across c and 1.0 along c). The plasmon is given for light polarised across c, where the crystal conducts best. That polarisation's ε₁ first rises through zero at 0.56 eV, but with an ε₂ of 22 that is too damped to count as a plasmon. The lowest zero that is sharp, or has little loss, is the plasmon at 10.22 eV.", "Up to 8 eV, the mean ε₂ of the transitions between bands has a local peak of 30 at 1.1 eV. For light polarised across c, the ε₂ of the transitions between bands is already over 1 at 0.3 eV, the lowest energy that is looked at, so no onset is given. A clear window, in which it stays under 1 just above the plasmon, is looked for only where the plasmon lies under 5 eV.", "The absorption of a small sphere of it in water has no strong, clear peak between 0.5 and 5 eV, but rises to 88 μm² per μm³ by 5 eV. The sphere's plasmon needs ε₁ near −3.5 and a small ε₂.", "From 0.3 eV, the lowest energy that is looked at, to 0.56 eV, ε₁ is negative for one polarisation and positive for another, and that is the widest of several such stretches. But to count as hyperbolic it has to be larger in size than ε₂ in both, and no such range is 0.05 eV wide. Within that stretch it comes nearest at 0.44 eV, where ε is −17 + 40i across c and 19 + 12i along c."]}, "run_times": {"this_property": ["r²SCAN single point with independent-particle optics (16 atoms, 147 k-points, 288 bands, k·p interpolation between the k-points): 3.5 min on 4 vCPUs (AMD EPYC)."]}}